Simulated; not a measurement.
{"formula": "Zr2Ni", "space_group": "I4/mcm", "property": "the elastic constants, and the bulk, shear and Young's moduli", "method": {"name": "small strains, starting from the crystal as relaxed in BEEF-vdW", "program": "VASP 6.6.1", "run_in": "BEEF-vdW", "as_run": ["VASP strained the relaxed crystal, in BEEF-vdW."], "in_general": "The cell is strained slightly along each independent direction, its atoms are relaxed, and the elastic constants are read from the stresses, in the ground state's own method and magnetic order. The moduli are Hill's means for a dense polycrystal at 0 K. They say how a perfect crystal gives at first, and nothing of when it yields or breaks. Our DFT code, VASP or ABINIT gives the forces and stresses, and our own scripts fit the constants to them. Outside our DFT code they also relax the atoms, and they correct VASP's stress for its cutoff."}, "notes": ["VASP strained the relaxed crystal, in BEEF-vdW."], "structure": {"cell": {"a": 6.522, "c": 5.257}, "sites": [["Zr", "8h", 0.1626, 0.6626, 0], ["Ni", "4a", 0, 0, 0.25]], "relaxed_in": "BEEF-vdW", "starting_structure": "a measured one from the Crystallography Open Database"}, "values": {"bulk_modulus_in_GPa": 118, "shear_modulus_in_GPa": 19, "Young's_modulus_in_GPa": 55}, "notes_on_the_results": {"notes": ["Elastic constants in GPa (atoms relaxed under strains of about 2%, x along a and y in the plane of a and b): C₁₁ = 158, C₁₂ = 123, C₁₃ = 87.8, C₃₃ = 156, C₄₄ = 22.7, C₆₆ = 7.7.", "A polycrystal, by Hill's mean: bulk modulus 118 GPa, shear modulus 19.4 GPa, Young's modulus 55.1 GPa, Poisson's ratio 0.42."]}, "run_times": {"this_calculation": ["The learned potential PET-OMat, finite-difference Hessian to precondition DFT's relaxation, 4 runs (6 atoms): 9 s each on 4 vCPUs (AMD EPYC), summing to 36 s.", "VASP, BEEF-vdW relaxation in a fixed cell for the elastic constants, 4 runs (6 atoms, 13×13×13 k-mesh, 3 steps): 10 to 25 min each on 16 vCPUs, summing to 71 min.", "Together these used 19 vCPU-hours."]}}